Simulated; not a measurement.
{"formula": "RbLaBe2F8", "space_group": "R-3", "property": "refractive index and optical absorption", "method": {"name": "r²SCAN by independent particles, moved to HSE06's gap, without excitons, local fields, phonons or spin–orbit coupling", "program": "dft", "known_error": "In our tests on 54 crystals with direct gaps over 1.2 eV, it missed the refractive index measured below the gap by 3% on average, while Abbe numbers were about a quarter too high, and absorption near the edge was often only half the measured."}, "notes": ["r²SCAN misplaces the f levels of La, so the transitions from or to them are unreliable.", "The onsets rest on HSE06's gap, which is too narrow in such halides, and leave out excitons, which lower a real edge and so take back part of that error. In our tests on five, that gap lay from 1.5 eV under the measured edge of absorption to 0.3 above it.", "The remaining notes are on the crystal's structure and ground state.", "The gap of a halide in r²SCAN is typically 25 to 35% too narrow, by our tests."], "caution": "Some of these results are doubtful; see the notes after them.", "structure": {"cell": {"a": 5.149, "c": 22.693}, "sites": [["Rb", "3a", 0, 0, 0], ["La", "3b", 0, 0, 0.5], ["Be", "6c", 0, 0, 0.2542], ["F", "6c", 0, 0, 0.3192], ["F", "18f", 0.0174, 0.2899, 0.7735]], "relaxed_in": "r²SCAN", "starting_structure": "a calculated one from the Alexandria database"}, "values": {"refractive_index_at_long_wavelengths": 1.4, "electronic_permittivity": 1.97, "refractive_index_at_589_nm": 1.41, "birefringence_at_long_wavelengths": 0.0, "birefringence_at_589_nm": 0.0, "abbe_number": 130, "onset_of_direct_absorption_at_1_per_μm_eV": 9.05, "onset_above_band_gap_eV": 0.18, "onset_of_direct_absorption_at_10_per_μm_eV": 10.53, "direct_absorption_at_589_nm_per_μm": 0, "efficiency_of_an_ideal_solar_cell_0.5_μm_thick_by_direct_absorption_percent": 0.0}, "ground_state": {"method": "r²SCAN", "program": "dft", "energy_above_hull_meV_per_atom": 69, "magnetic_order": "none"}, "notes_on_the_results": {"notes": ["Every transition is moved up by 2.82 eV, which makes the least direct gap 8.90 eV, as in HSE06. The band gap in HSE06 is 8.87 eV, and without phonons nothing is absorbed between the two.", "The transition across r²SCAN's least direct gap, at Γ, is forbidden or nearly so: its Kane energy 2|p|²/m is under 0.01 eV. The first transition at that point whose mean Kane energy is 1 eV or more lies 2.71 eV higher.", "Some polarisation reaches 1 per μm at 9.04 eV, and at 9.23 eV all of them do, a spread of 0.19 eV. By axis, it is first reached at 9.23 eV across c and 9.04 eV along c. In between, the strongest absorption falls back to 0.49 per μm, at 9.18 eV.", "Up to 16 eV, the mean ε₂, smoothed by 0.1 eV, has 5 peaks, of which the lowest in energy and the most prominent are 0.57 at 10.8 eV, 1.5 at 12.3 eV, 1.3 at 12.8 eV and 1.8 at 14.8 eV.", "Spin–orbit coupling, which is left out, narrows the band gap by 0.09 eV, and may move the onsets by as much.", "The remaining notes are on the crystal's structure and ground state.", "Started from a learned potential's guess instead, DFT relaxes the crystal into another form, with space group R-3 and 14.30 Å³ per atom, which is 29 meV per atom lower, and which the energy above the hull doesn't count."]}, "run_times": {"this_property": ["HSE06 single point with band energies (12 atoms, 32 k-points, bands at 2 k-points): 14 s on 16 vCPUs (Intel Xeon).", "r²SCAN single point with independent-particle optics (12 atoms, 108 k-points, 92 bands, k·p interpolation between the k-points): 34 s on 4 vCPUs (Intel Xeon).", "r²SCAN single point with independent-particle optics (12 atoms, 108 k-points, 1 k-point for the optics, 38 empty bands): 14 s on 4 vCPUs (Intel Xeon).", "Together these used 6.9 vCPU-minutes."]}}